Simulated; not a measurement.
{"film": "amorphous In–Ga–Zn oxide (In:Ga:Zn = 3:1:1)", "defect": "an added O₂ molecule", "series": "O₂ molecules in amorphous In–Ga–Zn oxide (In:Ga:Zn = 3:1:1), from site to site", "method": "Plane-wave PAW DFT in our DFT code, at the one k-point (¼, ¼, ¼) and at the film's own fixed lattice. r²SCAN found the structures, with the middle of a smooth cutoff at 330 eV in the searches and then at 540 eV. HSE06, DD-PBE0 and HISS are single points at those structures, at 510 eV. DD-PBE0 has 1/ε∞ = 0.26 of exact exchange, by the film's calculated ε∞, and HISS is a double range-separated hybrid. An even number of electrons was relaxed without spin, and then tested for a lower magnetic state in r²SCAN, but not in the hybrids. \"HSE06, relaxed\" is no single point, but has each structure converged again in HSE06. At each charge DFT relaxed starting structures about the site. Where a first round of those gave a form of the wanted sort, with an even number of electrons, a learned potential proposed more. The lowest form of that sort was taken, which needn't be the lowest in the cell. Where hops were searched, it then settled, step by step, into any lower minimum that it reaches with its charge kept, either over less than 0.2 eV or, if that minimum is no hop away, by a way no higher than its lowest hop. The film wasn't annealed about it. The two added O stay bonded: as a molecule at 0, a superoxide at −1 and a peroxide at −2. Unlike other even forms, the molecule was relaxed with spin, as a triplet, and has to keep at least 1.4 of its spin of 2 on its own atoms. Two separate added O may lie lower, and so may the charge −4, as two oxide ions. The first starts lay within about 3.5 Å of the chosen O, and were followed wherever they relaxed to. No dispersion correction was added, which would lower a molecule's energy in the film. Its turning and rattling are treated as harmonic vibrations, which is crude in a wide void. A formation energy has the Fermi level at the same method's conduction edge, counts O from ½O₂ at rest, and has Kumagai and Oba's correction for a charge's images. A level (q/q′) is the Fermi level at which those charges' lowest forms tie. Unless they say otherwise, levels are counted from the same method's conduction edge in the perfect cell, with its atoms at rest, so a positive one is in the band. The valence edge is that cell's highest filled level, and a level under it means that the holes would rather be in the band. Two charges' forms may lie at different places, and what is calculated from both then includes the energy of that move. The edges are from a 2×2×2 mesh through Γ. Electrons that spread over more than a quarter of the atoms are the band's, and give no value. Atoms' charges and spins, lengths and harmonic wavenumbers are r²SCAN's, the last with all but the defect's own atoms held. A free energy adds the ideal gases, those atoms' modes and an O₂'s spin states, less the chosen O's three modes for each O of the film that those atoms include or replace, and no other change in the film's vibrations or edges. To see whether the glass itself had relaxed, each of r²SCAN's forms was undone and relaxed, which can miss a gain. A form one hop away wasn't, and may include one. It's the end of a hop that was recorded, and others may end lower. In, Ga and Zn count as bonded to O, F or N within 2.65, 2.35 and 2.5 Å, and to Cl within 0.35 more. Two anions are bonded within 2.1 Å, or 2.3 with Cl. A metal's count of O leaves out an added O₂. Its bond to O is broken or made if it passes that length by 0.15 Å on both sides. Coordinates are in Å from the middle of the defect's anions, or from the O that has most of a lone hole, as are a form's distances to the chosen site and to other forms. The film's change leaves out any atom that is added or taken out, with its bonds.", "film's_making": "The film is modelled by 8 cubic, periodic and stoichiometric cells of 168 atoms, with no surface and no hydrogen of their own. A learned potential cooled each from a melt, at 10 K/ps from 1,900 to 700 K, at no pressure. r²SCAN relaxed the cells to zero pressure, though a cube keeps a shear stress of about 1 GPa, and aged them: it put a vacancy (neutral, and +2) or a proton at each O, or a hydride beside each metal atom, relaxed, undid that and relaxed again, and kept any form that was over 0.04 eV lower with no O–O or metal–metal bond. A wider search can still find lower ones. A sputtered or ALD film isn't made so, and its structure may differ.", "known_errors": "At 30 sites of ten such defects in three compositions, r²SCAN's search was repeated with up to twice the starts and other random shakes. Of their 55 forms, 51 kept their energy within 0.05 eV. The other four differed by 0.3 to 0.5 eV (20 to 35% of r²SCAN's mean gap), two each way, so a search can miss a lower form. In cells four times as large, relaxed again in r²SCAN at the lower cutoff and with no new search, 55 formation energies moved by 0.13 eV, and 39 levels by 0.12 (root mean squares; both about 9% of that gap). Those of charged added O, of two holes and of two trapped electrons moved by up to 0.5. At the same structures, 16 r²SCAN levels differed in VASP by 0.04 eV, and 47 formation energies by 0.08 (root mean squares; 3 and 6% of that gap). From each method's conduction edge, 27 two-electron levels of added O, and of N, F or Cl in an O's place, lay on average 0.60 eV higher in r²SCAN than in the RPA with G₀W₀'s edge, and 0.42 higher in HSE06 (20 and 14% of G₀W₀'s gap). DD-PBE0's and HISS's differed from the RPA's by 2 and 4% of it (root mean squares).", "lab_check": "No energy or level of this defect in an amorphous film was compared with a measurement, so those and their trends with composition are unchecked. We found no sound measured energy of a peroxide of In, Ga or Zn. In crystals, the enthalpies of making Li₂O₂, SrO₂ and BaO₂ from their metals' oxides and O₂ were compared with measured ones, at 298 K and with r²SCAN's harmonic modes. HSE06's were too high by 0.29 eV for each added O (a root mean square; 49% of their size), which misses our bar of 0.2 eV, DD-PBE0's by 49%, HISS's by 41% and r²SCAN's by 27%. HSE06's changes between metals were off by 17% of the measured changes, within our bar of 50%. HSE06's gap of amorphous InGaZnO₄ is 21% under measured ones, and DD-PBE0's and HISS's are 8 to 9% over.", "cell": {"atoms": "In42 Ga14 Zn14 O98", "side_Å": 13.07, "film's_density_g/cm³": 6.27}, "site": "cell 5, site 159, an O that was chosen beside its cell's widest void, though its defect then led to a lower form of the cell", "cell's_gap_eV": {"r²SCAN": 1.2, "HSE06": 2.28, "DD-PBE0": 3.07, "HISS": 3.19, "HSE06, relaxed": 2.36}, "calculated_static_permittivity_in_the_correction": 13.9, "charges": [{"charge": "0", "starting_structures": "28, of which 7 shared their charge with a band, or had another spin on the molecule", "it_is": "a triplet O₂ molecule", "bonds": ["O–O at 1.214 Å"], "its_anions": [{"atom": "O", "its_metals_(and_how_many_O_each_has)": "none", "Bader_charge_e": -0.08, "spin": 0.89}, {"atom": "O", "its_metals_(and_how_many_O_each_has)": "none", "Bader_charge_e": -0.09, "spin": 0.88}], "from_the_chosen_site_Å": 2.32, "film's_change": {"furthest_move": "O by 0.39 Å"}, "atoms_within_3.5_Å_xyz": "O 0.26 0.11 -0.54; O -0.26 -0.11 0.54; O 2.50 -0.66 0.26; O -2.37 0.13 -1.18; O 0.89 1.72 1.87; In -1.39 -1.59 -1.74; O -0.57 -2.79 -0.22; O -0.76 2.74 -0.46; In -1.10 2.33 1.60; Zn -0.17 -2.54 1.68; O -0.48 -0.34 -3.20; In 2.81 1.26 1.08; O -0.83 -1.25 2.92; In -1.87 1.94 -2.05; In 0.65 0.31 3.41", "its_own_atoms'_wavenumbers_cm⁻¹": [1496, 242, 213, 191, 141, 112], "formation_energy_eV": {"r²SCAN": 0.78, "HSE06": 1.23, "DD-PBE0": 1.21, "HISS": 1.14, "HSE06, relaxed": 1.21}, "to_add_for_a_free_energy_eV": {"against": "0.2 bar of O₂", "100 °C": 0.65, "250 °C": 0.89}}, {"charge": "−1", "starting_structures": "15", "it_is": "a superoxide ion", "bonds": ["O–O at 1.337 Å"], "its_anions": [{"atom": "O", "its_metals_(and_how_many_O_each_has)": "Ga at 1.99 Å (4 O), In at 2.60 Å (5 O)", "Bader_charge_e": -0.53, "spin": 0.27}, {"atom": "O", "its_metals_(and_how_many_O_each_has)": "In at 2.24 Å (5 O), In at 2.42 Å (5 O)", "Bader_charge_e": -0.36, "spin": 0.49}], "from_the_chosen_site_Å": 3.65, "film's_change": {"furthest_move": "O by 1.47 Å", "move_over_0.5_Å": "5 O", "bonds_broken": "2 In–O and 4 Ga–O", "bonds_made": "2 In–O, 1 Ga–O and 2 Zn–O"}, "atoms_within_3.5_Å_xyz": "O 0.44 -0.17 0.48; O -0.44 0.17 -0.48; Ga 1.56 -1.65 -0.23; In -1.57 -1.41 -1.59; O -2.68 -0.58 0.21; O 0.52 -2.16 -1.69; O 1.05 1.78 -1.88; In -2.42 1.53 -0.21; O -0.93 2.65 0.70; O 2.84 -0.44 -0.82; In 0.54 -1.33 2.81; O 2.40 -0.72 1.97; In 2.96 0.96 0.80; O -2.06 1.24 -2.25; O -1.22 -2.27 2.10; In 0.81 3.23 -0.43; O 1.16 -2.90 1.26; O 1.72 2.58 1.38; In -0.20 2.23 2.56; O -0.48 0.37 3.42", "its_own_atoms'_wavenumbers_cm⁻¹": [1063, 484, 371, 302, 247, 184], "formation_energy_eV": {"r²SCAN": 0.5, "HSE06": 0.85, "DD-PBE0": 0.49, "HISS": 0.35, "HSE06, relaxed": 0.82}, "of_which_the_images'_correction_in_r²SCAN_eV": 0.06, "to_add_for_a_free_energy_eV": {"against": "0.2 bar of O₂", "100 °C": 0.73}}, {"charge": "−2", "starting_structures": "50", "it_is": "a peroxide ion", "bonds": ["O–O at 1.485 Å"], "its_anions": [{"atom": "O", "its_metals_(and_how_many_O_each_has)": "In at 2.22 Å (5 O)", "Bader_charge_e": -0.59}, {"atom": "O", "its_metals_(and_how_many_O_each_has)": "Ga at 1.95 Å (3 O), In at 2.20 Å (4 O), In at 2.25 Å (5 O)", "Bader_charge_e": -0.8}], "from_the_chosen_site_Å": 4.96, "film's_change": {"furthest_move": "O by 3.10 Å", "move_over_0.5_Å": "5 O, 1 Zn and 2 In", "bonds_broken": "8 In–O, 1 Ga–O and 2 Zn–O", "bonds_made": "5 In–O and 3 Zn–O"}, "its_own_atoms'_wavenumbers_cm⁻¹": [832, 513, 444, 355, 284, 225], "formation_energy_eV": {"r²SCAN": 0.1, "HSE06": 0.14, "DD-PBE0": -0.55, "HISS": -0.82, "HSE06, relaxed": 0.09}, "of_which_the_images'_correction_in_r²SCAN_eV": 0.22, "to_add_for_a_free_energy_eV": {"against": "0.2 bar of O₂"}}], "between_the_charges'_forms_in_r²SCAN_Å": {"0 and −1": 4.8, "0 and −2": 7.2, "−1 and −2": 5.2}, "levels_from_the_conduction_edge_eV": {"(0/−2)": {"r²SCAN": -0.34, "HSE06": -0.54, "DD-PBE0": -0.88, "HISS": -0.98, "HSE06, relaxed": -0.56}, "(0/−1)": {"r²SCAN": -0.28, "HSE06": -0.38, "DD-PBE0": -0.72, "HISS": -0.79, "HSE06, relaxed": -0.39}, "(−1/−2)": {"r²SCAN": -0.39, "HSE06": -0.71, "DD-PBE0": -1.04, "HISS": -1.17, "HSE06, relaxed": -0.74}}, "correlation_energy_U,_the_second_electron's_level_less_the_first's_eV": {"r²SCAN": -0.11, "HSE06": -0.34, "DD-PBE0": -0.32, "HISS": -0.39, "HSE06, relaxed": -0.34}, "stablest_of_these_charges_at_the_conduction_edge,_before_any_hop": {"r²SCAN": "−2", "HSE06": "−2", "DD-PBE0": "−2", "HISS": "−2", "HSE06, relaxed": "−2"}, "those_methods_agree_on_it": true, "notes": ["Adding this defect and undoing it lowered the cell by 0.33 eV in r²SCAN, so the search began again from the lower cell, in which the chosen O may have moved, and all values are counted from that.", "At charge −2, a lower form was kept from the search before that. Its film's change may include the difference between the two cells.", "At charge −1, the film doesn't go back once the defect is undone, but in r²SCAN stays 0.18 eV over where it began.", "At charge −2, the film doesn't go back once the defect is undone, but in r²SCAN stays 0.06 eV over where it began."], "note_on_the_runs": "A run of rough relaxations has up to four, with the time of all and the steps of the longest.", "run_times": ["rough r²SCAN relaxations of a search, in our DFT code, 22 runs (168 to 170 atoms): 42 to 2,628 s each on 8 vCPUs (AMD EPYC, Intel Xeon).", "rough r²SCAN relaxations of a search, in our DFT code, 66 runs (168 to 170 atoms): 56 to 2,944 s each on 4 vCPUs (AMD EPYC, Intel Xeon).", "relaxations with a learned potential, and not DFT, 6 runs (170 atoms): 4 to 9 s each on one shared H100.", "r²SCAN relaxation and single point, in our DFT code, 7 runs (168 to 170 atoms): 273 to 1,089 s each on 8 vCPUs (AMD EPYC, Intel Xeon).", "r²SCAN relaxation and single point, in our DFT code (170 atoms): 511 s on 16 vCPUs (AMD EPYC).", "single points in HSE06, DD-PBE0, HISS, with the search for lower states, in our DFT code, 4 runs (168 to 170 atoms): 39 to 278 s each on one H100.", "HSE06 relaxation and single point, in our DFT code, 4 runs (168 to 170 atoms): 23 to 68 s each on one H100.", "r²SCAN force constants by finite differences, in our DFT code, 4 runs (168 to 170 atoms): 378 to 1,851 s each on 8 vCPUs (AMD EPYC, Intel Xeon).", "the molecule O₂ in each method, in our DFT code (2 atoms): 46 s on one H200.", "single points in r²SCAN, HSE06, DD-PBE0, HISS, with the search for lower states, in our DFT code (168 atoms): 136 s on one H100.", "single points in HSE06, with the search for lower states, in our DFT code (168 atoms): 39 s on one H100."]}